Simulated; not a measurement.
{"formula": "Ta5V", "space_group": "Cmcm", "property": "optical response and colour of a metal", "method": {"name": "r²SCAN", "program": "dft", "known_error": "In our tests on 21 metals, its reflectance near 633 nm missed the measured one by 4 percentage points in the median, but by 19 to 28 in copper, TiN and AuAl₂, and in an earlier test by 38 in VN."}, "notes": ["The spectrum is that of independent particles, without local fields or spin–orbit coupling. The free electrons' damping isn't calculated, but taken as 0.1 eV. The transitions between bands are smeared by 0.1 eV, and their lifetimes, which would smooth peaks and dips, are left out.", "A reflectance is a flat surface's at normal incidence, and the colour is that of its mirror reflection in daylight. They and ε are means over polarisations. The film is free-standing and has that mean ε, and the sunlight is AM1.5G. The sphere is far smaller than the wavelength, and a value for a range is a mean over photon energy.", "The lowest plasmon is taken as the first energy at which ε₁ rises through zero with an ε₂ under 2, or under 5 if that zero is sharp. The strongest peak of energy loss can lie far higher. Over 8 eV ε₁ often grazes zero, so the plasmon can be many eV wide, and another zero could have counted. Its energy hasn't been tested against measurement."], "caution": "The crystal's structure or ground state is in some doubt; see the notes after the results.", "structure": {"cell": {"a": 5.454, "b": 9.025, "c": 8.601}, "sites": [["Ta", "4a", 0, 0, 0], ["Ta", "8f", 0, 0.3348, 0.0623], ["Ta", "8g", 0.2423, 0.5913, 0.25], ["V", "4c", 0, 0.8358, 0.25]], "relaxed_in": "r²SCAN", "starting_structure": "a calculated one from the Open Quantum Materials Database"}, "values": {"unscreened_plasma_energy_of_free_electrons_eV": 2.84, "least_unscreened_plasma_energy_over_polarisations_eV": 2.07, "polarisation_of_plasmon_and_onset": "along a", "lowest_plasmon_eV": 21.77, "interband_onset_eV": null, "reflectance_percent": {"450 nm": 61, "550 nm": 61, "633 nm": 60, "650 nm": 60}, "permittivity_at_633_nm": {"ε1": 6.1, "ε2": 34}, "interband_ε2": {"0.5 eV": 64, "0.75 eV": 50, "1 eV": 45, "1.25 eV": 41, "1.5 eV": 40, "2 eV": 34, "3 eV": 20, "5 eV": 11}, "colour_CIELAB": {"L*": 82, "a*": -1, "b*": -1, "C*": 1}, "sunlight_absorbed_by_an_opaque_piece_percent": 39, "daylight_through_a_10_nm_film_percent": 12, "width_of_hyperbolic_range_eV": 0.0, "absorption_of_a_small_sphere_in_water_um2_per_um3": {"400 to 700 nm": 9.4, "700 to 1350 nm": 3.2}, "mean_interband_ε2_from_800_to_2500_nm": 46}, "ground_state": {"method": "r²SCAN", "program": "dft", "energy_above_hull_meV_per_atom": 77, "magnetic_order": "none"}, "notes_on_the_results": {"notes": ["The free electrons' plasma energy is 2.84 eV (3.3 along a, 3.0 along b and 2.1 along c). The plasmon is given for light polarised along a, where the crystal conducts best. That polarisation's ε₁ first rises through zero at 0.61 eV, but with an ε₂ of 56 that is too damped to count as a plasmon. The lowest zero that is sharp, or has little loss, is the plasmon at 21.77 eV.", "For light polarised along a, the ε₂ of the transitions between bands is already over 1 at 0.3 eV, the lowest energy that is looked at, so no onset is given. A clear window, in which it stays under 1 just above the plasmon, is looked for only where the plasmon lies under 5 eV.", "At 633 nm, depending on the polarisation, it reflects 59% along a, 58% along b and 61% along c, a contrast of 3 points.", "The absorption of a small sphere of it in water has no strong, clear peak between 0.5 and 5 eV, but rises to 44 μm² per μm³ by 5 eV. The sphere's plasmon needs ε₁ near −3.5 and a small ε₂.", "From 4.31 eV to 5.60 eV, ε₁ is negative for one polarisation and positive for another, and that is the widest of several such stretches. But to count as hyperbolic it has to be larger in size than ε₂ in both, and no such range is 0.05 eV wide. Within that stretch it comes nearest at 4.88 eV, where ε is 0.81 + 12i along a, −1.0 + 10i along b and −1.2 + 12i along c.", "The remaining notes are on the crystal's structure and ground state.", "Another structure of this formula, one from Alexandria in space group Cmmm, lies 20 meV per atom below the crystal."]}, "run_times": {"this_property": ["r²SCAN single point with independent-particle optics (12 atoms, 288 k-points, 144-point k-mesh for the optics, 203 bands, k·p interpolation between the k-points): 2.0 min on 4 vCPUs (AMD EPYC)."]}}